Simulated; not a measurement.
{"formula": "La3PtCu3", "space_group": "Imm2", "property": "orbital make-up of the electronic states", "method": {"name": "r²SCAN, with Löwdin's projections of the states", "program": "our DFT code", "known_error": "In our tests on 61 crystals, our DFT code and VASP agreed within 0.05 eV on a centre and 1 point on a share nine times in ten, but another choice of orbitals often changes a share by 10 to 60% of itself, and typically moves a centre by 0.1 eV, or by 0.3 for an early metal's d and 0.7 for a metal's p."}, "notes": ["Our DFT code projects the states on free atoms' orbitals, made orthogonal by Löwdin's method, and our own script averages over energy, so counts and shares are approximate.", "A shell's centre is the mean energy of the middle 80% of its filled states, over all its element's atoms, and its marks are the means around their 10% and 90% points. Its count includes its share of the bonds, so a formally empty shell has one too.", "Energies are from the Fermi level, and states are counted down to −12 eV, or −17 for La 5d. A shell may have gaps between its marks, so its centre is a mean and needn't be a level. Weight in a distant band can pull a mark far out, and the centre too.", "Densities of states are of both spins, and are converged to about 5%, except beside narrow peaks and in dips. Those at the Fermi level are averaged over about 0.1 eV, so beside a steep edge they take in its tail.", "The rest of the states lies in shells that aren't named, such as most elements' outer s, or in no orbital, as between the atoms. Most metals' empty p shells aren't projected on, so their neighbours' counts and shares take in part of that weight.", "The d shell of La is wide enough to take in part of the neighbours' states, so its weight in the filled states and at the Fermi level can be too high.", "The f shell of La is empty in the free atom, so its count is mixed in from other states, and its weight in the filled states and at the Fermi level depends much on the projection.", "These states are calculated without spin–orbit coupling, which would split Pt 5d."], "values": {"filled_shells": {"La 5d": {"electrons_per_atom": 2.2, "centre_eV": -2.07, "lower_mark_eV": -4.6, "upper_mark_eV": -0.2}, "La 4f": {"electrons_per_atom": 0.2, "centre_eV": -2.03, "lower_mark_eV": -4.2, "upper_mark_eV": -0.2}, "Pt 5d": {"electrons_per_atom": 9.0, "centre_eV": -3.56, "lower_mark_eV": -4.6, "upper_mark_eV": -2.2}, "Cu 3d": {"electrons_per_atom": 9.7, "centre_eV": -3.13, "lower_mark_eV": -3.9, "upper_mark_eV": -2.4}}, "states_at_the_fermi_level_per_eV_per_atom": 0.83, "mean_states_per_eV_per_atom_in_ranges_from_the_fermi_level": {"−1.5 to 0 eV": 0.55, "−0.3 to 0 eV": 0.7, "0 to 0.3 eV": 0.84, "0 to 1.5 eV": 1.06}, "shares_at_the_fermi_level_percent": {"La 5d": 65, "La 4f": 6, "Cu 3d": 4, "Pt 5d": 2, "the rest": 22}, "states_at_the_fermi_level_per_eV_per_atom_of_its_element": {"La 5d": 1.27, "La 4f": 0.11, "Pt 5d": 0.14, "Cu 3d": 0.085}}, "structure": {"cell": {"a": 3.948, "b": 4.368, "c": 19.388}, "sites": [["La", "2a", 0, 0, 0], ["La", "2a", 0, 0, 0.3583], ["La", "2b", 0, 0.5, 0.1742], ["Pt", "2b", 0, 0.5, 0.6132], ["Cu", "2a", 0, 0, 0.5354], ["Cu", "2a", 0, 0, 0.8111], ["Cu", "2b", 0, 0.5, 0.7448]], "relaxed_in": "r²SCAN", "starting_structure": "a calculated one from the Alexandria database"}, "ground_state": {"method": "r²SCAN", "program": "our DFT code", "energy_above_hull_meV_per_atom": 58, "magnetic_order": "none"}, "notes_on_the_results": {"notes": ["Within 1.5 eV of the Fermi level the density of states, per eV and atom and averaged over about 0.1 eV, is highest (1.26) at +1.40 eV. Within 1.5 eV of the Fermi level it is lowest (0.28) at the lower end of that range."]}, "run_times": {"this_property": ["Our DFT code, r²SCAN single point with density of states (7 atoms, 9×9×9 k-mesh, 17×17×17 k-mesh for the density of states): 76 s on 16 vCPUs (AMD EPYC)."]}}